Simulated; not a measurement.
{"formula": "Cs2NpV3F12", "space_group": "R-3m", "property": "magnetic ground state among collinear orders", "method": {"name": "r²SCAN+U (U = 1 eV on V)", "program": "dft", "known_error": "On oxides and halides with a U in our tests, it told rightly whether a magnet has a net moment or is an antiferromagnet in 158 of 184, missed measured ordered moments by 0.3 μB on average, and gave an order to 10 of 11 that really have none."}, "notes": ["The moments are spins alone, and a site's is that within a sphere whose radius is about 0.4 of its atom's shortest bond.", "The values with spin–orbit coupling rest on a further run, with no atom moved and the spins started along c. All the others leave it out. A small change in an actinide's spin doesn't show that the coupling matters little.", "The polarisation is averaged over about 0.1 eV.", "A partly filled 5f shell has several states in r²SCAN, and a calculation can end in one that is up to 0.1 eV per atom above the lowest, with another gap and another ranking of the magnetic orders.", "The moments on neptunium are the spins alone, without the orbital moment, which opposes the spin and is usually as large or larger. The real moments on neptunium, and their order, may be quite different, or they may vanish."], "caution": "Some of these results are doubtful; see the notes after them.", "structure": {"cell": {"a": 7.683, "c": 17.563}, "sites": [["Cs", "6c", 0, 0, 0.3897], ["Np", "3a", 0, 0, 0], ["V", "9d", 0.5, 0, 0.5], ["F", "18h", 0.1227, 0.8773, 0.1523], ["F", "18h", 0.1657, 0.8343, 0.9494]], "relaxed_in": "r²SCAN+U (U = 1 eV on V)", "starting_structure": "a calculated one from the Alexandria database"}, "values": {"magnetic_order": "ferromagnetic", "kind_of_order_is_decided_in_this_method": false, "net_moment_μB_per_formula_unit": 12.0, "magnetisation_T": 0.47, "site_moments_μB": {"Np": 3.5, "V": 2.02}, "spin_polarisation_at_fermi_level_percent": 100, "whole_band_gap_of_the_insulating_spin_eV": 7.73, "with_spin_orbit": {"sizes_of_spin_moments_μB": {"Np": 3.35, "V": 2.03}, "net_spin_moment_μB_per_formula_unit": 11.88}, "without_it_on_the_same_k_points": {"sizes_of_spin_moments_μB": {"Np": 3.5, "V": 2.02}, "net_spin_moment_μB_per_formula_unit": 12.0}, "list_of_orders": [{"order": "parallel spins", "energy_meV_per_magnetic_atom": 0}, {"order": "spins opposed in half of the Np–V pairs at 3.67 Å and none of the V–V pairs at 3.84 Å", "energy_meV_per_magnetic_atom": 1.1}, {"order": "Np opposed to V (spins opposed in all of the Np–V pairs at 3.67 Å and none of the V–V pairs at 3.84 Å)", "energy_meV_per_magnetic_atom": 1.9}]}, "ground_state": {"method": "r²SCAN+U", "program": "dft", "energy_above_hull_meV_per_atom": 49}, "notes_on_the_results": {"notes": ["By their coarse meshes of k-points, the list's energies can be several meV off.", "The crystal's relaxation moved far from the starting structure.", "The magnetic order is undecided, since the lowest states are too close to rank with confidence. One of them has opposed spins and no net moment, and the values are for another. The pairs that F bridges at over 140° are V–F–V at 3.84 Å (146°).", "This is the lowest state found from 14 collinear starts. The list's distances and energies, per Np or V atom, are from rougher runs with fewer k-points, on the structure relaxed from parallel spins. With the full k-points, and relaxed only where that promised a gain, the best other state lies 1.0 meV per Np or V atom higher. The list leaves out further states, from +13.5 up.", "The electrons with a U may settle in several states, and this is the lowest that a search found in this cell.", "It is a half-metal, with its gap in the minority spin. r²SCAN puts the filled 5f levels of neptunium too high and the empty ones too low, which can close a gap, and then makes its magnetic order and spin polarisation unreliable.", "The crystal comes out as a metal with its U, which suits insulators: a U favours moments, and an order of charges or orbitals that would open a gap can be missed.", "Spin–orbit coupling takes the ground state's density of states at the Fermi level from 0.16 to 0.32 per eV per atom."]}}